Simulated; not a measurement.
{"formula": "CaHgI4", "space_group": "P2/m", "property": "spin–orbit splittings at the band edges", "method": {"name": "r²SCAN with spin–orbit coupling", "program": "dft", "known_error": "In our tests on 11 semiconductors with no atom heavier than tellurium, r²SCAN's split-off energies were typically 5% under the measured ones (in Carrier and Wei, arXiv:cond-mat/0403409), while its gaps are usually too narrow, and its spin splittings have had only one test against measurement (Sakano et al., arXiv:1205.3005)."}, "notes": ["The bands, and so the gap, were made self-consistent with spin–orbit coupling, with no atom moved.", "The crystal has an inversion, which with time reversal keeps every level twofold, so no band's spins are split.", "Coordinates of k are in the reciprocal axes of the conventional cell.", "The remaining notes are on the crystal's structure and ground state.", "The gap of a halide in r²SCAN+rVV10 is typically 25 to 35% too narrow, by our tests.", "With spin–orbit coupling a gap in r²SCAN+rVV10 is usually too narrow, so it needn't be nearer the real one than the gap without."], "values": {"r²SCAN_gap_without_the_coupling_eV": 1.56, "r²SCAN_gap_with_the_coupling_eV": 1.37, "valence_top_at": "zone-boundary point k = (0, 0, 0.5)", "conduction_bottom_at": "zone-boundary point k = (0.5, 0.5, −0.5)", "valence_spin_splitting_meV": 0, "valence_spin_splitting_coefficient_α_eV_Å": 0, "conduction_spin_splitting_meV": 0, "conduction_spin_splitting_coefficient_α_eV_Å": 0}, "structure": {"cell": {"a": 6.954, "b": 4.346, "c": 7.579, "beta": 90.94}, "sites": [["Ca", "1a", 0, 0, 0], ["Hg", "1f", 0, 0.5, 0.5], ["I", "2m", 0.2494, 0, 0.6585], ["I", "2n", 0.2618, 0.5, 0.1709]], "relaxed_in": "r²SCAN+rVV10", "starting_structure": "a calculated one from the Alexandria database"}, "ground_state": {"method": "r²SCAN+rVV10", "program": "dft", "energy_above_hull_meV_per_atom": 35, "magnetic_order": "none"}, "notes_on_the_results": {"notes": ["Without the coupling, neither edge is a threefold level that lies clear of the other bands, so no split-off energy is given."]}, "run_times": {"this_property": ["r²SCAN single point, 2 runs (6 atoms): 9 s (48 k-points) and 20 s (168 k-points) on 4 vCPUs (Intel Xeon).", "r²SCAN single point with band energies, 3 runs (6 atoms, 48 k-points): from 13 s (bands at 10 k-points) to 29 s (bands at 95 k-points) on 4 vCPUs (Intel Xeon), summing to 62 s.", "r²SCAN+SOC single point with band energies (6 atoms, 48 k-points, with a search for the band edges over many further k-points): 14 s on 16 vCPUs (Intel Xeon).", "Together these used 9.8 vCPU-minutes."]}}